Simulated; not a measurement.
{"formula": "Ba3MnN3", "space_group": "P6_3/m", "property": "surface energy and work function", "of": {"face": "(1 0 -1 0)", "termination": "Ba, with N at 0.35 Å beneath it as cut"}, "method": {"name": "r²SCAN on a slab", "program": "dft", "known_error": "In our r²SCAN tests on four faces of Fe and Ni, work functions were 0.25 to 1.0 eV too low, and Fe's mean surface energy matched measurement; other magnets' are untested."}, "notes": ["The slab was started in the crystal's magnetic order, and no other was tried at the face.", "The surface stress is rough: in our test on one face of a metal, it went from 0.8 to 1.9 N/m with the mesh and the thickness.", "The moments are sizes, for each element's outermost atoms, however deep those lie. Each is within a sphere whose radius is about 0.4 of its atom's shortest bond, so a change in that bond at the face changes the value by that alone.", "The cut breaks 13.4 Ba–N (2.85 to 3.21 Å) bonds per nm², for the two new faces together.", "The slab is bare and stoichiometric. A learned potential (PET-OMat) chose its cut and starting positions, from which r²SCAN relaxed it. A reconstruction may have been missed, and no other thickness was tried.", "The remaining notes are on the crystal's structure and ground state.", "r²SCAN can give a metal moments that are too large, or that the real one lacks, and can choose the wrong order."], "caution": "The crystal's structure or ground state is in some doubt; see the notes after the results.", "values": {"surface_energy_J_per_m2": 0.6, "work_function_eV": 2.26, "tensile_surface_stress_averaged_over_directions_N_per_m": 0.5, "outer_atoms_move_out_from_slab_middle_A": {"Ba": -0.19}, "moment_within_spheres_of_topmost_atoms_μB": {"Mn": 0.64}, "their_moment_within_spheres_in_the_crystal_μB": {"Mn": 0.96}}, "structure": {"cell": {"a": 8.192, "c": 5.48}, "sites": [["Ba", "6h", 0.3626, 0.0834, 0.25], ["Mn", "2c", "1/3", "2/3", 0.25], ["N", "6h", 0.1331, 0.6829, 0.25]], "relaxed_in": "r²SCAN", "starting_structure": "a calculated one from the Materials Project", "slab": {"atoms": 28, "thickness_A": 14.2, "surface_cell": {"a": 5.48, "b": 8.19, "gamma": 90.0}}}, "ground_state": {"method": "r²SCAN", "program": "dft", "energy_above_hull_meV_per_atom": 0, "magnetic_order": "antiferromagnetic"}, "notes_on_the_results": {"notes": ["The remaining notes are on the crystal's structure and ground state.", "Without a U, r²SCAN may turn an insulating nitride with moments into a metal: in our tests HSE06 opened a gap of over 0.3 eV in 12 of 40 such metals."]}, "run_times": {"this_property": ["The learned potential PET-OMat, first guess at the structure, which DFT may not use (14 atoms): 11 s on 4 vCPUs (Intel Xeon).", "The learned potential PET-OMat, screening and relaxations of candidate slabs, 4 runs: from 81 s (at most 96 atoms, 1 face) to 7.3 min (at most 96 atoms, 12 faces) on 16 vCPUs (AMD EPYC), summing to 13 min.", "r²SCAN relaxation in a fixed cell, 3 runs (spin-polarised, cell with vacuum): from 55 s (28 atoms, 25 k-points, 5 steps) to 21 min (42 atoms, 20 k-points, 16 steps) on 16 vCPUs, summing to 25 min.", "r²SCAN single point, 6 runs (spin-polarised): from 19 s (14 atoms, 588 k-points) to 13 min (42 atoms, 42 k-points, cell with vacuum) on 16 vCPUs, summing to 19 min.", "Together these used 15 vCPU-hours.", "These runs were for 3 cuts of its faces together."]}}